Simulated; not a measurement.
{"formula": "KAg2ZnF5", "space_group": "Immm", "property": "band gap", "method": {"name": "HSE06, without phonons or spin–orbit coupling, but for the values that name the coupling", "program": "dft", "known_error": "In our tests on 80 compounds of Cu or Ag, HSE06 missed the measured gap by 0.35 eV on average, and was usually too narrow."}, "notes": ["Coordinates of k are in the reciprocal axes of the conventional cell."], "structure": {"cell": {"a": 3.943, "b": 5.787, "c": 11.594}, "sites": [["K", "2a", 0, 0, 0], ["Ag", "4j", 0.5, 0, 0.2835], ["Zn", "2c", 0.5, 0.5, 0], ["F", "2d", 0.5, 0, 0.5], ["F", "8l", 0, 0.2439, 0.3749]], "relaxed_in": "r²SCAN", "starting_structure": "a calculated one from the Alexandria database"}, "values": {"band_gap_eV": 3.41, "gap_type": "indirect", "valence_top_at": "zone-boundary point k = (0.5, 0, 0.5)", "conduction_bottom_at": "Γ", "least_direct_gap_eV": 3.52, "least_direct_gap_at": "Γ", "band_gap_with_spin_orbit_eV": 3.35}, "ground_state": {"method": "r²SCAN", "program": "dft", "energy_above_hull_meV_per_atom": 51, "band_gap_eV": 1.9, "magnetic_order": "none"}, "notes_on_the_results": {"notes": ["The gap with spin–orbit coupling is HSE06's, less the 0.06 eV that the coupling takes from the gap in r²SCAN on this structure."]}, "run_times": {"this_property": ["HSE06 single point with band energies (9 atoms, 72 k-points, bands at 3 k-points): 18 s on 16 vCPUs (Intel Xeon).", "r²SCAN+SOC single point with band energies (9 atoms, 64 k-points, with a search for the band edges over many further k-points): 16 s on 16 vCPUs (Intel Xeon).", "Together these used 9.1 vCPU-minutes.", "Of these, the runs added for a study of the band edges with spin–orbit coupling (methods run: r²SCAN+SOC) used 4.3 vCPU-minutes.", "A calculation may also rest on runs that weren't added for it."]}}